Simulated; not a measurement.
{"material": "amorphous SiO₂/largely crystalline HfO₂ with an oxide layer of 75% Y and 25% Nb", "family": "dipole layers between amorphous silica and largely crystalline hafnia", "design": {"dopant": "Nb", "codopant": "Y", "share": 75}, "added_cations_1e14_per_cm2": {"Nb": 1.81, "Y": 5.44}, "method": "Learned potentials made this structure. NEP89 quenched the two films, and PET-MAD relaxed them, and then, with every mass set to 25 u, melted the middle of the stack at 5000 K, held it at 3200 K for 4.5 ps, cooled it to 1400 K in 9 ps and then to 100 K, and relaxed it. r²SCAN at 500 eV (PAW, Γ point, dipole correction) then relaxed it for up to 12 steps, towards 0.12 eV/Å. Atoms tagged 0 stayed where the potentials put them, and those tagged 2 moved as one body. The undoped stacks' and crystalline oxides' values were calculated beforehand in the DFT code, with the same PAW files. A threshold shift is the vacuum step of a blank, which is the same stack with a layer of HfO₂, less this stack's.", "check_against_measurements": "This method missed its check: for six elements, differences between mean shifts were 0.32 V off, where 0.25 was allowed and predicting no change gives 0.44. That supports a large change's direction, and not its size. The other quantities are unchecked. No measured shift was compared for Nb. Measured with Y alone, in other stacks: −0.14 V for 0.1 nm of its oxide, and −0.22 V for 0.7 nm (Zheng et al., IEEE Transactions on Electron Devices, 2022).", "limits": "There is no silicon channel, gate metal or fixed charge, and the layer was put at the interface by hand. The potentials have no explicit long-range electrostatics. PET-MAD's energies favour large dipoles more than r²SCAN's do, so it probably exaggerates differences between layers. The slab's free faces can set its gap. The melt's height is fixed by an assumed volume for each oxide, which the added thickness mostly repeats.", "note": "This is one small glass. Its step scatters from glass to glass by 0.6 to 1.2 V, depending on the layer, so only the mean of many is a prediction. A state's shares are as the DFT code divides it among the atoms, and another division would give other shares.", "zero_of_the_shifts": "The blank only adds HfO₂ to HfO₂, which should shift nothing, yet its vacuum step lies 0.26 ± 0.05 V from that of the stack with no layer, for an unknown cause. So the zero of these shifts is unsure by about that much, and those from the blank were mostly more negative than the measured ones.", "threshold_shift_of_all_cells_V": {"mean": -0.374, "standard_error": 0.071, "cells": 128, "mean_from_the_stack_with_no_layer": -0.109}, "r2SCAN": {"vacuum_step_hafnia_less_silica_eV": -0.063, "slab_gap_eV": 2.629, "highest_filled_state_shares": {"O": 0.95, "Si": 0.0, "Hf": 0.05, "Y": 0.0, "Nb": 0.0}, "lowest_empty_state_shares": {"O": 0.31, "Si": 0.02, "Hf": 0.0, "Y": 0.01, "Nb": 0.66}, "threshold_shift_V": -1.526, "largest_force_left_eV_per_angstrom": 0.09, "dopants": {"Nb": {"effective_coordination_number": 5.75, "oxygen_bond_angstrom": 1.986, "share_of_its_oxygens_on_Si": 0.5, "share_of_its_oxygens_on_Hf": 0.2}, "Y": {"effective_coordination_number": 5.13, "oxygen_bond_angstrom": 2.242, "share_of_its_oxygens_on_Si": 0.46, "share_of_its_oxygens_on_Hf": 0.46}}, "Si_O_Si_bridges": 41, "oxygens_on_one_Si": 13, "O_O_bonds": 0}, "structure_from_the_learned_potentials": {"cell_angstrom": [10.5, 10.5, 29.0], "elements": "O Si O O Si O O O O O O O Si Si O O Si Si O O Si O O O O O O Si Si O Si Si O Si Si Si O Si O O O Si Si O O O O O Si Si O O Si Si O O O O O O Si O O O O Si O O O O Si O O O O Hf O O Hf O O O O O O O Hf O O O O O O Hf O O O O Hf O O O Hf Hf O O Hf Hf O O O O O O O O Hf O Hf O Hf Hf O Hf O Hf O Hf O Hf Hf O Hf O O Hf O Hf Hf O O Hf O Hf O Y Y Y O O O O O Y O O O Nb Y O O O Nb Y O O", "tags": "1110101000100111000001001001111110110001010111110001001000010100101100101222221122111122212121221122121111222111111212221222212121112121222112111111111111111111111111", "positions_angstrom": [[2.507, 6.411, 12.146], [9.662, 0.673, 15.146], [7.527, 1.563, 12.319], [10.174, 3.996, 5.008], [3.617, 1.028, 13.485], [6.128, 1.006, 5.486], [5.211, 2.526, 9.605], [4.032, 7.667, 8.109], [0.287, 7.834, 7.324], [8.171, 8.088, 7.674], [2.556, 0.227, 14.42], [9.475, 1.37, 5.399], [5.433, 10.312, 6.38], [4.006, 3.698, 9.307], [9.764, 8.523, 9.658], [0.814, 3.783, 11.818], [9.619, 8.668, 8.074], [2.504, 10.096, 6.642], [2.319, 4.42, 5.387], [2.261, 8.677, 5.84], [0.765, 8.012, 5.78], [6.577, 9.718, 11.347], [1.303, 0.606, 6.269], [10.314, 9.224, 5.169], [0.34, 6.186, 10.747], [5.412, 8.695, 6.063], [7.575, 3.194, 5.31], [1.502, 7.208, 11.204], [5.011, 9.339, 11.539], [4.326, 5.093, 10.201], [10.297, 4.681, 10.96], [7.702, 0.376, 11.322], [10.195, 3.968, 9.535], [4.936, 7.294, 6.805], [7.715, 6.318, 11.269], [1.748, 2.511, 11.219], [6.409, 2.52, 7.612], [6.594, 1.3, 8.674], [6.242, 6.45, 7.252], [0.799, 1.275, 10.946], [8.523, 5.543, 8.232], [9.597, 8.611, 11.247], [10.264, 0.127, 6.053], [7.688, 1.006, 9.767], [2.64, 1.937, 12.512], [0.162, 0.847, 16.453], [7.14, 6.824, 9.835], [4.302, 9.512, 10.086], [9.132, 2.937, 5.717], [0.816, 5.0, 5.64], [6.099, 10.469, 7.863], [2.252, 7.851, 9.958], [6.217, 2.586, 5.987], [9.75, 4.507, 8.106], [2.658, 3.075, 10.002], [9.269, 3.171, 7.321], [0.504, 5.069, 7.238], [4.152, 6.164, 5.929], [0.719, 6.55, 5.076], [9.128, 10.115, 11.589], [3.755, 4.588, 6.159], [6.464, 5.77, 12.089], [2.544, 9.824, 8.234], [3.454, 4.271, 7.723], [8.594, 7.524, 11.871], [7.463, 6.754, 8.245], [8.694, 4.926, 11.41], [4.822, 7.791, 11.94], [3.888, 0.28, 6.239], [4.923, 3.544, 5.661], [3.306, 8.709, 9.105], [9.679, 10.195, 7.516], [1.352, 0.785, 20.059], [2.727, 2.449, 21.972], [0.001, 2.44, 22.166], [4.131, 7.69, 22.462], [2.759, 0.692, 23.923], [8.01, 0.692, 23.923], [5.202, 4.161, 18.618], [0.615, 8.451, 11.892], [10.495, 5.937, 22.171], [8.005, 4.191, 23.938], [1.362, 7.7, 19.854], [1.353, 4.164, 20.004], [1.362, 9.7, 18.102], [1.38, 2.48, 17.984], [9.378, 4.187, 22.462], [2.755, 4.189, 23.932], [0.32, 0.685, 23.982], [8.161, 0.982, 15.501], [2.718, 5.934, 21.975], [4.193, 7.73, 16.564], [7.968, 5.935, 21.976], [7.936, 5.832, 19.82], [7.977, 2.451, 21.976], [0.001, 9.435, 22.163], [6.702, 0.735, 20.024], [3.935, 7.606, 20.249], [1.468, 2.44, 23.554], [8.007, 7.688, 23.927], [1.324, 5.787, 18.053], [5.566, 7.695, 23.992], [4.964, 7.652, 18.411], [10.472, 0.738, 18.539], [9.206, 5.869, 18.286], [9.178, 4.194, 20.293], [4.131, 4.191, 22.462], [6.719, 2.443, 23.559], [5.247, 9.44, 22.17], [4.61, 1.981, 14.301], [9.199, 0.719, 20.316], [6.51, 2.42, 18.111], [8.74, 7.685, 20.305], [3.909, 4.229, 20.317], [6.357, 9.072, 18.739], [0.316, 7.688, 23.987], [1.098, 2.704, 15.884], [5.571, 0.691, 23.984], [9.383, 7.686, 22.459], [5.564, 4.191, 23.991], [7.96, 9.544, 19.831], [4.136, 0.693, 22.458], [2.755, 7.688, 23.929], [6.715, 5.94, 23.562], [5.252, 2.444, 22.169], [7.83, 2.434, 19.802], [5.244, 5.943, 22.176], [2.423, 9.475, 19.887], [2.725, 9.438, 21.974], [2.464, 5.921, 19.829], [10.438, 4.234, 18.456], [6.329, 6.161, 18.633], [1.467, 9.435, 23.554], [3.827, 9.497, 18.463], [7.977, 9.438, 21.975], [2.546, 2.472, 19.843], [0.313, 4.187, 23.988], [9.388, 0.687, 22.457], [6.717, 9.44, 23.556], [3.867, 0.673, 20.357], [9.24, 9.595, 18.294], [1.463, 5.935, 23.558], [6.496, 3.691, 14.343], [5.163, 0.639, 18.672], [10.486, 4.12, 16.375], [6.387, 1.927, 15.942], [2.708, 6.098, 16.294], [0.77, 0.246, 12.885], [5.009, 0.435, 16.682], [4.593, 4.0, 12.511], [0.009, 1.877, 14.269], [4.034, 2.429, 18.508], [2.678, 3.828, 15.232], [2.895, 9.514, 16.401], [3.816, 5.766, 18.276], [4.378, 10.407, 12.574], [9.968, 9.851, 14.309], [4.576, 4.057, 14.633], [6.725, 3.499, 12.278], [4.24, 5.859, 14.097], [9.278, 2.458, 18.386], [5.079, 4.139, 16.448], [4.367, 5.869, 12.042], [0.119, 7.753, 17.947], [6.666, 4.109, 20.022], [1.477, 7.802, 16.181]]}, "structure_after_r2SCAN": {"cell_angstrom": [10.5, 10.5, 29.0], "elements": "O Si O O Si O O O O O O O Si Si O O Si Si O O Si O O O O O O Si Si O Si Si O Si Si Si O Si O O O Si Si O O O O O Si Si O O Si Si O O O O O O Si O O O O Si O O O O Si O O O O Hf O O Hf O O O O O O O Hf O O O O O O Hf O O O O Hf O O O Hf Hf O O Hf Hf O O O O O O O O Hf O Hf O Hf Hf O Hf O Hf O Hf O Hf Hf O Hf O O Hf O Hf Hf O O Hf O Hf O Y Y Y O O O O O Y O O O Nb Y O O O Nb Y O O", "tags": "1110101000100111000001001001111110110001010111110001001000010100101100101222221122111122212121221122121111222111111212221222212121112121222112111111111111111111111111", "positions_angstrom": [[2.563, 6.368, 12.058], [9.566, 0.576, 15.082], [7.482, 1.544, 12.263], [10.174, 3.996, 5.008], [3.616, 0.928, 13.448], [6.128, 1.006, 5.486], [5.167, 2.338, 9.514], [4.032, 7.667, 8.109], [0.287, 7.834, 7.324], [8.171, 8.088, 7.674], [2.531, 0.113, 14.342], [9.475, 1.37, 5.399], [5.433, 10.312, 6.38], [4.025, 3.591, 9.29], [9.762, 8.496, 9.652], [0.846, 3.72, 11.791], [9.619, 8.668, 8.074], [2.504, 10.096, 6.642], [2.319, 4.42, 5.387], [2.261, 8.677, 5.84], [0.765, 8.012, 5.78], [6.593, 9.672, 11.267], [1.303, 0.606, 6.269], [10.314, 9.224, 5.169], [0.364, 6.14, 10.721], [5.412, 8.695, 6.063], [7.575, 3.194, 5.31], [1.52, 7.169, 11.165], [5.044, 9.265, 11.523], [4.379, 4.947, 10.226], [10.334, 4.638, 10.952], [7.696, 0.352, 11.274], [10.203, 3.945, 9.52], [4.936, 7.294, 6.805], [7.744, 6.281, 11.271], [1.759, 2.43, 11.18], [6.409, 2.52, 7.612], [6.594, 1.3, 8.674], [6.242, 6.45, 7.252], [0.786, 1.213, 10.926], [8.523, 5.543, 8.232], [9.601, 8.59, 11.242], [10.264, 0.127, 6.053], [7.724, 0.974, 9.722], [2.68, 1.852, 12.451], [0.012, 0.778, 16.417], [7.142, 6.778, 9.841], [4.267, 9.475, 10.112], [9.132, 2.937, 5.717], [0.816, 5.0, 5.64], [6.099, 10.469, 7.863], [2.207, 7.828, 9.895], [6.217, 2.586, 5.987], [9.75, 4.507, 8.106], [2.654, 2.992, 9.956], [9.269, 3.171, 7.321], [0.504, 5.069, 7.238], [4.152, 6.164, 5.929], [0.719, 6.55, 5.076], [9.123, 10.093, 11.57], [3.755, 4.588, 6.159], [6.521, 5.737, 12.138], [2.544, 9.824, 8.234], [3.454, 4.271, 7.723], [8.611, 7.495, 11.868], [7.463, 6.754, 8.245], [8.742, 4.902, 11.429], [4.879, 7.711, 11.905], [3.888, 0.28, 6.239], [4.923, 3.544, 5.661], [3.29, 8.698, 9.104], [9.679, 10.195, 7.516], [1.2, 0.718, 20.037], [2.566, 2.378, 21.959], [-0.16, 2.37, 22.154], [3.97, 7.619, 22.449], [2.598, 0.621, 23.91], [7.85, 0.622, 23.91], [5.056, 4.107, 18.642], [0.628, 8.406, 11.868], [10.334, 5.866, 22.158], [7.844, 4.12, 23.925], [1.22, 7.626, 19.812], [1.2, 4.087, 19.991], [1.232, 9.637, 18.07], [1.255, 2.42, 17.947], [9.217, 4.116, 22.449], [2.594, 4.118, 23.92], [0.159, 0.615, 23.969], [8.046, 0.854, 15.382], [2.558, 5.864, 21.962], [4.108, 7.649, 16.558], [7.807, 5.864, 21.964], [7.806, 5.766, 19.811], [7.817, 2.38, 21.964], [-0.159, 9.364, 22.15], [6.561, 0.672, 20.008], [3.784, 7.546, 20.252], [1.308, 2.369, 23.541], [7.847, 7.617, 23.914], [1.2, 5.688, 18.023], [5.406, 7.624, 23.979], [4.833, 7.582, 18.424], [10.326, 0.648, 18.514], [9.081, 5.807, 18.276], [9.035, 4.121, 20.264], [3.97, 4.12, 22.449], [6.559, 2.372, 23.546], [5.087, 9.369, 22.157], [4.552, 1.899, 14.314], [9.055, 0.643, 20.287], [6.37, 2.36, 18.092], [8.601, 7.615, 20.292], [3.756, 4.161, 20.304], [6.221, 9.008, 18.74], [0.156, 7.618, 23.974], [0.956, 2.635, 15.883], [5.41, 0.62, 23.972], [9.222, 7.615, 22.446], [5.403, 4.12, 23.978], [7.827, 9.467, 19.82], [3.976, 0.622, 22.445], [2.595, 7.617, 23.916], [6.554, 5.87, 23.549], [5.091, 2.373, 22.156], [7.697, 2.366, 19.787], [5.083, 5.872, 22.163], [2.275, 9.403, 19.873], [2.564, 9.368, 21.961], [2.311, 5.852, 19.83], [10.294, 4.166, 18.436], [6.2, 6.096, 18.642], [1.307, 9.365, 23.541], [3.692, 9.41, 18.457], [7.816, 9.368, 21.962], [2.393, 2.402, 19.833], [0.153, 4.116, 23.975], [9.227, 0.617, 22.444], [6.557, 9.369, 23.543], [3.714, 0.598, 20.338], [9.104, 9.509, 18.271], [1.303, 5.864, 23.545], [6.442, 3.605, 14.597], [5.013, 0.561, 18.69], [10.332, 4.039, 16.33], [6.298, 1.775, 15.971], [2.636, 6.007, 16.309], [0.756, 0.188, 12.868], [4.85, 0.352, 16.688], [4.773, 3.917, 12.557], [-0.09, 1.796, 14.225], [3.898, 2.364, 18.508], [2.558, 3.708, 15.166], [2.805, 9.426, 16.383], [3.685, 5.727, 18.306], [4.447, 10.32, 12.596], [9.926, 9.766, 14.248], [4.455, 3.943, 14.658], [6.944, 3.528, 12.604], [4.15, 5.754, 14.045], [9.147, 2.38, 18.359], [4.821, 4.181, 16.468], [4.423, 5.778, 12.051], [0.002, 7.668, 17.903], [6.527, 4.034, 20.017], [1.4, 7.708, 16.173]]}, "run_times": ["melt and quench of 2 cells with the learned potential PET-MAD, 64 runs (166 atoms): 2,129 to 5,341 s each on 4 vCPUs (AMD EPYC, Intel Xeon).", "r²SCAN relaxation, 128 runs (166 atoms): 112 to 781 s each on 16 vCPUs (AMD EPYC, Intel Xeon).", "HSE06 single point, 4 runs (166 atoms): 390 to 720 s each on 16 vCPUs (AMD EPYC, Intel Xeon)."]}